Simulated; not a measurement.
{"formula": "MnS", "space_group": "P6_3mc", "property": "surface energy and band edges", "of": {"face": "(1 1 -2 0)", "termination": "MnS, with MnS at 1.96 Å beneath it as cut"}, "method": {"name": "r²SCAN on a slab, with HSE06 for the band edges that are marked so", "program": "dft", "known_error": "Magnets with a gap are untested, and on ten faces of other crystals ionisation energies were on average 0.8 eV too low in r²SCAN and 0.4 eV off in HSE06, and up to 1.7 and 1.1 too low."}, "notes": ["The slab was started in the crystal's magnetic order, and no other was tried at the face.", "The band edges are the crystal's own, and leave out the face's states in the gap.", "The moments are sizes, for each element's outermost atoms, however deep those lie. Each is within a sphere whose radius is about 0.4 of its atom's shortest bond, so a change in that bond at the face changes the value by that alone.", "The cut breaks 9.1 Mn–S (2.40 Å) bonds per nm², for the two new faces together.", "The slab's atoms weren't shaken in DFT, so any distortion that orders the orbitals at the face may have been missed. In our tests with a U on six faces whose ions have a choice of orbitals, shaking lowered two surface energies, by 12 and 23%.", "The slab is bare and stoichiometric. A learned potential (PET-OMat) chose its cut and starting positions, from which r²SCAN relaxed it, with its middle held. A reconstruction may have been missed.", "The remaining notes are on the crystal's structure and ground state.", "r²SCAN can choose the wrong magnetic order, or give one to a crystal that really has none."], "caution": "The crystal's structure or ground state is in some doubt; see the notes after the results.", "values": {"surface_energy_J_per_m2": 0.61, "ionisation_energy_eV": 6.14, "electron_affinity_eV": 3.64, "ionisation_energy_hse06_eV": 6.91, "electron_affinity_hse06_eV": 2.98, "gap_at_face_eV": 2.26, "filled_surface_states_above_valence_top_eV": 0.23, "tensile_surface_stress_averaged_over_directions_N_per_m": 0.2, "outer_atoms_move_out_from_slab_middle_A": {"Mn": -0.47, "S": 0.11}, "moment_within_spheres_of_topmost_atoms_μB": {"Mn": 4.06}, "their_moment_within_spheres_in_the_crystal_μB": {"Mn": 4.14}}, "structure": {"cell": {"a": 3.92, "c": 6.426}, "sites": [["Mn", "2b", "1/3", "2/3", 0], ["S", "2b", "1/3", "2/3", 0.3744]], "relaxed_in": "r²SCAN", "starting_structure": "a calculated one from the Materials Project", "slab": {"atoms": 48, "thickness_A": 23.5, "surface_cell": {"a": 6.43, "b": 6.81, "gamma": 90.0}}}, "ground_state": {"method": "r²SCAN", "program": "dft", "energy_above_hull_meV_per_atom": 0, "magnetic_order": "antiferromagnetic"}, "notes_on_the_results": {"notes": ["The remaining notes are on the crystal's structure and ground state.", "In its magnetic order, a distortion strains the crystal by up to 0.3%, which is averaged out in the structure that is given.", "Without a U, the gap in r²SCAN of a compound with moments on an open d shell can be several times too narrow."]}, "run_times": {"this_property": ["The learned potential PET-OMat, first guess at the structure, which DFT may not use (16 atoms): 10 s on 4 vCPUs (AMD EPYC).", "The learned potential PET-OMat, screening and relaxations of candidate slabs, 6 runs: from 39 s (at most 96 atoms, 1 face) to 2.8 min (at most 96 atoms, 9 faces) on 16 vCPUs, summing to 8.6 min.", "r²SCAN single point, 15 runs (spin-polarised): from 12 s (32 atoms, 4 k-points, cell with vacuum) to 9.0 min (96 atoms, 28 k-points, cell with vacuum) on 16 vCPUs (AMD EPYC), summing to 25 min.", "r²SCAN single point, 7 runs (spin-polarised): from 18 s (16 atoms, 36 k-points) to 33 s (32 atoms, 4 k-points, cell with vacuum) on 4 vCPUs (AMD EPYC), summing to 2.8 min.", "r²SCAN relaxation in a fixed cell, 6 runs (spin-polarised, cell with vacuum): from 26 s (32 atoms, 9 k-points, 4 steps) to 44 s (48 atoms, 6 k-points, 4 steps) on 16 vCPUs (AMD EPYC), summing to 3.4 min.", "r²SCAN single point with band energies, 3 runs (48 atoms, spin-polarised, cell with vacuum): from 83 s (12 k-points, bands at 20 k-points) to 2.0 min (8 k-points, bands at 17 k-points) on 16 vCPUs (AMD EPYC), summing to 5.0 min.", "r²SCAN single point with band energies (16 atoms, 24 k-points, bands at 1 k-point, spin-polarised): 15 s on 4 vCPUs (AMD EPYC).", "HSE06 single point with band energies (16 atoms, 24 k-points, bands at 4 k-points, spin-polarised): 42 s on 16 vCPUs (AMD EPYC).", "HSE06 single point, 3 runs (32 atoms, 4 k-points, spin-polarised, cell with vacuum): 49 to 60 s each on 16 vCPUs (AMD EPYC), summing to 2.7 min.", "Together these used 12 vCPU-hours.", "These runs were for 6 cuts of its faces together."]}}